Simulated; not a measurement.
{"formula": "Y2Fe3CoSi4", "space_group": "P-4m2", "property": "orbital make-up of the electronic states", "method": {"name": "r²SCAN, with Löwdin's projections of the states", "program": "our DFT code", "known_error": "In our tests on 61 crystals, our DFT code and VASP agreed within 0.05 eV on a centre and 1 point on a share nine times in ten, but another choice of orbitals often changes a share by 10 to 60% of itself, and typically moves a centre by 0.1 eV, or by 0.3 for an early metal's d and 0.7 for a metal's p."}, "notes": ["Our DFT code projects the states on free atoms' orbitals, made orthogonal by Löwdin's method, and our own script averages over energy, so counts and shares are approximate.", "A shell's centre is the mean energy of the middle 80% of its filled states, over all its element's atoms, and its marks are the means around their 10% and 90% points. Its count includes its share of the bonds, so a formally empty shell has one too.", "Energies are from the Fermi level, and states are counted down to −12 eV, or −17 for Y 4d and Si 3p. A shell may have gaps between its marks, so its centre is a mean and needn't be a level. Weight in a distant band can pull a mark far out, and the centre too.", "Densities of states are of both spins, and are converged to about 5%, except beside narrow peaks and in dips. Those at the Fermi level are averaged over about 0.1 eV, so beside a steep edge they take in its tail.", "The rest of the states lies in shells that aren't named, such as most elements' outer s, or in no orbital, as between the atoms. Most metals' empty p shells aren't projected on, so their neighbours' counts and shares take in part of that weight.", "The d shell of Y is wide enough to take in part of the neighbours' states, so its weight in the filled states and at the Fermi level can be too high.", "The remaining notes are on the crystal's structure and ground state.", "r²SCAN puts the magnetic metals Cr, Fe and Co too low in energy beside many of their compounds, so one that has been made can seem unstable, most of all where that element is among its competing phases.", "r²SCAN can give a metal moments that are too large, or that the real one lacks, and can choose the wrong order."], "caution": "The crystal's structure or ground state is in some doubt; see the notes after the results.", "values": {"filled_shells": {"Y 4d": {"electrons_per_atom": 2.2, "centre_eV": -2.82, "lower_mark_eV": -8.0, "upper_mark_eV": -0.4}, "Fe 3d": {"electrons_per_atom": 6.9, "centre_eV": -2.37, "lower_mark_eV": -4.4, "upper_mark_eV": -0.6}, "Co 3d": {"electrons_per_atom": 8.0, "centre_eV": -1.94, "lower_mark_eV": -3.7, "upper_mark_eV": -0.7}, "Si 3p": {"electrons_per_atom": 3.1, "centre_eV": -3.47, "lower_mark_eV": -6.2, "upper_mark_eV": -1.3}}, "states_at_the_fermi_level_per_eV_per_atom": 0.49, "mean_states_per_eV_per_atom_in_ranges_from_the_fermi_level": {"−1.5 to 0 eV": 0.89, "−0.3 to 0 eV": 0.6, "0 to 0.3 eV": 0.46, "0 to 1.5 eV": 0.61}, "shares_at_the_fermi_level_percent": {"Fe 3d": 45, "Y 4d": 22, "Si 3p": 15, "Co 3d": 10, "the rest": 9}, "states_at_the_fermi_level_per_eV_per_atom_of_its_element": {"Y 4d": 0.54, "Fe 3d": 0.73, "Co 3d": 0.48, "Si 3p": 0.18}}, "structure": {"cell": {"a": 3.9, "c": 9.944}, "sites": [["Y", "2g", 0, 0.5, 0.262], ["Fe", "1a", 0, 0, 0], ["Fe", "1b", 0.5, 0.5, 0], ["Fe", "1c", 0.5, 0.5, 0.5], ["Co", "1d", 0, 0, 0.5], ["Si", "2g", 0, 0.5, 0.6133], ["Si", "2g", 0, 0.5, 0.8621]], "relaxed_in": "r²SCAN", "starting_structure": "a guess, made by putting other elements into another crystal's structure, and relaxing or resizing it with learned potentials"}, "ground_state": {"method": "r²SCAN", "program": "our DFT code", "energy_above_hull_meV_per_atom": 23, "magnetic_order": "ferrimagnetic", "kind_of_order_is_decided_in_this_method": false}, "notes_on_the_results": {"notes": ["Within 1.5 eV of the Fermi level the density of states, per eV and atom and averaged over about 0.1 eV, is highest (1.15) at −1.30 eV. Within 1.5 eV of the Fermi level it is lowest (0.39) at +0.40 eV.", "The remaining notes are on the crystal's structure and ground state.", "The magnetic order is undecided, since the lowest states are too close to rank with confidence."]}, "run_times": {"this_property": ["Our DFT code, r²SCAN single point with density of states (10 atoms, 324 k-points, 2,023-point k-mesh for the density of states, spin-polarised): 56 s on 16 vCPUs (AMD EPYC)."]}}